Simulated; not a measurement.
{"formula": "CeNbO4I", "space_group": "C2/m", "property": "magnetic ground state among collinear orders", "method": {"name": "r²SCAN", "program": "dft", "known_error": "On compounds of Ce, Yb and the actinides in our tests, it told rightly whether a magnet has a net moment or is an antiferromagnet in 29 of 41, and gave moments to 30 of 43 that have no magnetic order. Its competing phases and elements may have used any of our builds. Put on one zero, their energies agreed within 0.13 meV per atom in nine of ten, but about one magnetic run in fifty ended in another state."}, "notes": ["The moments are spins alone, and a site's is that within a sphere whose radius is about 0.4 of its atom's shortest bond.", "The values with spin–orbit coupling rest on a further run, with no atom moved and the spins started along c. All the others leave it out.", "The polarisation is averaged over about 0.1 eV.", "r²SCAN leaves the 4f electron of trivalent Ce at the Fermi level, which can make an insulator a metal. A partly filled 4f shell has several states in r²SCAN, and a calculation can end in one that is up to 0.1 eV per atom above the lowest.", "Without a U, r²SCAN can turn an insulating oxide or halide with moments into a metal.", "r²SCAN can give a metal moments that are too large, or that the real one lacks, and can choose the wrong order.", "The moment on Ce is the spin alone, without the orbital moment, which opposes the spin and is usually larger."], "caution": "Some of these results are doubtful; see the notes after them.", "structure": {"cell": {"a": 11.987, "b": 7.085, "c": 6.79, "beta": 108.77}, "sites": [["Ce", "4i", 0.2357, 0, 0.3573], ["Nb", "4i", 0.1192, 0, 0.7311], ["O", "4i", 0.046, 0, 0.3481], ["O", "4i", 0.1692, 0, 0.0153], ["O", "8j", 0.2009, 0.1959, 0.6514], ["I", "4i", 0.4985, 0, 0.7552]], "relaxed_in": "r²SCAN", "starting_structure": "a calculated one from the Alexandria database"}, "values": {"magnetic_order": "ferromagnetic", "kind_of_order_is_decided_in_this_method": false, "net_moment_μB_per_formula_unit": 0.42, "magnetisation_T": 0.036, "site_moments_μB": {"Ce": 0.4}, "spin_polarisation_at_fermi_level_percent": 93, "with_spin_orbit": {"sizes_of_spin_moments_μB": {"Ce": 0.4}, "net_spin_moment_μB_per_formula_unit": 0.55}, "without_it_on_the_same_k_points": {"sizes_of_spin_moments_μB": {"Ce": 0.42}, "net_spin_moment_μB_per_formula_unit": 0.6}, "list_of_orders": [{"order": "spins opposed in none of the Ce–Ce pairs at 4.01 Å, all at 5.97 Å and none at 6.11 Å", "energy_meV_per_magnetic_atom": -0.5}, {"order": "spins opposed in all of the Ce–Ce pairs at 4.01 Å, none at 5.97 Å and all at 6.11 Å", "energy_meV_per_magnetic_atom": -0.3}, {"order": "spins opposed in all of the Ce–Ce pairs at 4.01 Å, none at 5.97 Å and none at 6.11 Å", "energy_meV_per_magnetic_atom": -0.2}, {"order": "parallel spins", "energy_meV_per_magnetic_atom": 0}]}, "ground_state": {"method": "r²SCAN", "program": "dft", "energy_above_hull_meV_per_atom": 81}, "notes_on_the_results": {"notes": ["By their coarse meshes of k-points, the list's energies can be several meV off.", "The magnetic order is undecided, since the lowest states are too close to rank with confidence. One of them has opposed spins and no net moment, and the values are for another.", "This is the lowest state found from nine collinear starts. The list's distances and energies, per Ce, are from rougher runs with fewer k-points, on the structure relaxed from parallel spins. The differences below zero are too small for those runs to tell, and the lowest had no final run. The list leaves out further states, from +6.7 up.", "Its states at the Fermi level have no value with spin–orbit coupling, since the ground state and the further runs with it and without it don't all have the same net moment, which may or may not be the coupling's doing."]}}